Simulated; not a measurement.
{"material": "Cr(110) on VB(101) (CrB structure)", "family": "metal films on borides", "design": {"metal": "Cr(110)", "substrate": "VB(101)"}, "interface": "Cr(110) on VB(101) (CrB structure)", "metal_structure": "bcc", "model": "A clean film on a clean face, at 0 K. It is strained to a common cell with at least six of its atoms to a layer, and never to a smaller one or a multiple of that, even where the two lattices match, so it usually meets the face at many different sites. The work of adhesion is the work to part them, or twice the metal's surface energy if that is less. The contact angle follows from it by the Young–Dupré equation.", "method": "r²SCAN+rVV10 with PAW at 450 eV, in our DFT code. The learned potential PET-MAD searched for the face's reconstruction and the film's placing, and DFT relaxed the lowest that it found, with the ceramic's lower half held and the film's outer layers rigid. There is no dipole correction. The metal's surface energy is for the film's own strain, by r²SCAN+rVV10 in our DFT code, with its own PAW datasets and a smooth cutoff centred on 480 eV. The crystal was strained in the plane as the film is, and its planes' spacing was relaxed. A slab of eight such planes, with one cell in the plane and so no room to reconstruct, was relaxed, and counted from that crystal. With no strain that method gives 3.13 J/m², against 3.13 at 450 eV in our DFT code. Each material's crystal, the ceramic's surface energy and an insulator's band edges were calculated once beforehand, and aren't among this design's timed runs. The crystals and edges are from our DFT code, and a surface energy whose method isn't given above is from our DFT code.", "check_against_measurements": {"summary": "The work of adhesion was compared with published wetting, mostly read at second hand (Samsonov 1973, Passerone 2006 and 2007, and others). Nearly all is of liquid drops, whose works were divided by 0.78, the median ratio of the liquids' measured tensions to the calculated surface energies. On 18 pairs, changes were 1.21 J/m² off, against 1.36 for predicting none. All 18 were calculated to wet fully, though 13 were measured at over 90°, perhaps on oxidised faces. Each value is then twice the metal's surface energy, whatever the substrate. With one disputed pair, Cu on TiB₂, the method is no better than predicting no change. The height is unchecked. Those pairs are all on TiB₂, ZrB₂ and HfB₂, so the other borides are unchecked, as are films of Sb, Bi and compounds.", "properties": {"work of adhesion": {"bar": "missed, with an error in a change of 1.21 J/m² where at most 0.45 was allowed, and 55% of signs right where 80% were needed", "least_change_taken_as_resolved": "1.3 J/m²"}}}, "warnings": ["This method makes chromium far too magnetic, with 2.4 to 2.8 μB inside test films and a lattice constant of 2.945 Å in our DFT code, and 2.7 μB and 2.950 Å for the crystal in VASP, against a measured 0.62 μB and 2.884 Å (as quoted by Harris-Lee et al. 2021, arXiv:2103.02532). Held nonmagnetic, in cells of other strains, its surface energy was a quarter higher, and its work to part about 0.1 J/m² higher on three oxides and 1.0 higher on one nitride. So its values needn't be real chromium's.", "The pair was screened for reactions by a potential with no spin, which can miss this metal's."], "caution": "Some of these results are doubtful; see the notes after them.", "work_of_adhesion_J_per_m2": 4.55, "work_to_part_J_per_m2": 4.55, "work_to_part_before_sides_relax_J_per_m2": 5.02, "work_to_part_by_PET_MAD_J_per_m2": 4.92, "given_back_as_sides_relax_J_per_m2": {"film": 0.34, "ceramic": 0.13}, "contact_angle_degrees": 72, "metal_surface_energy_J_per_m2": 3.45, "ceramic_surface_energy_mean_of_both_faces_J_per_m2": 3.91, "first_layer_above_highest_ceramic_atom_angstrom": 1.72, "first_layer_to_nearest_ceramic_atom": {"Cr–V": {"least_angstrom": 2.28, "mean_angstrom": 2.65, "film_atoms": 12, "film_atoms_near_the_least": 4, "near_means_within_angstrom": 0.35}, "Cr–B": {"least_angstrom": 2.1, "mean_angstrom": 2.41, "film_atoms": 12, "film_atoms_near_the_least": 8, "near_means_within_angstrom": 0.35}}, "in_the_top_angstrom_of_a_cell_of_the_bare_face": "4 B and 2 V", "area_angstrom2": 67.6, "film_principal_strains": [-0.0404, -0.0429], "angle_as_laid_between_film_shortest_in_plane_bond_and_face_shortest_repeat_degrees": 54.8, "k_mesh": [3, 3, 1], "crystals": ["VB is indexed in Cmcm, with a = 3.025 Å, b = 7.993 Å, c = 2.954 Å, as DFT relaxed it. It started from the Crystallography Open Database's entry 2107291, which PET-MAD relaxed first."], "structure_relaxed_by_PET_MAD": {"cell_angstrom": [[0.0, 7.993, 0.0], [-8.457, 0.0, 0.0], [0.0, 0.0, 26.174]], "elements": ["V", "V", "V", "V", "B", "B", "B", "B", "V", "V", "V", "V", "B", "B", "B", "B", "V", "V", "V", "V", "B", "B", "B", "B", "V", "V", "V", "V", "B", "B", "B", "B", "V", "V", "B", "B", "V", "V", "B", "B", "V", "V", "V", "V", "B", "B", "B", "B", "V", "V", "V", "V", "B", "B", "B", "B", "V", "V", "V", "V", "B", "B", "B", "B", "Cr", "Cr", "Cr", "Cr", "Cr", "Cr", "Cr", "Cr", "Cr", "Cr", "Cr", "Cr", "Cr", "Cr", "Cr", "Cr", "Cr", "Cr", "Cr", "Cr", "Cr", "Cr", "Cr", "Cr", "Cr", "Cr", "Cr", "Cr", "Cr", "Cr", "Cr", "Cr", "Cr", "Cr", "Cr", "Cr", "Cr", "Cr", "Cr", "Cr", "Cr", "Cr", "Cr", "Cr", "Cr", "Cr", "Cr", "Cr"], "positions_angstrom": [[-3.676, 5.207, 5.536], [-7.904, 5.207, 5.536], [-1.561, 6.782, 5.536], [-5.79, 6.782, 5.536], [-3.634, 7.44, 5.5], [-7.862, 7.44, 5.5], [-1.52, 4.549, 5.5], [-5.748, 4.549, 5.5], [-2.591, 1.156, 6.544], [-6.819, 1.156, 6.544], [-0.477, 2.84, 6.545], [-4.705, 2.84, 6.545], [-2.584, 3.463, 6.384], [-6.813, 3.463, 6.384], [-0.47, 0.533, 6.384], [-4.698, 0.533, 6.384], [-1.497, 5.187, 7.592], [-5.725, 5.187, 7.592], [-3.611, 6.803, 7.592], [-7.839, 6.803, 7.592], [-1.49, 7.508, 7.57], [-5.718, 7.508, 7.57], [-3.604, 4.482, 7.57], [-7.833, 4.482, 7.57], [-0.416, 1.181, 8.627], [-4.645, 1.181, 8.627], [-2.53, 2.816, 8.627], [-6.759, 2.816, 8.627], [-0.416, 3.495, 8.627], [-4.645, 3.495, 8.627], [-2.53, 0.502, 8.627], [-6.759, 0.502, 8.627], [-3.561, 5.181, 9.704], [-7.788, 5.18, 9.722], [-3.566, 7.475, 9.693], [-7.783, 7.479, 9.716], [-1.442, 6.804, 9.698], [-5.686, 6.818, 9.725], [-1.438, 4.509, 9.691], [-5.671, 4.521, 9.724], [-2.485, 1.156, 10.718], [-6.705, 1.155, 10.782], [-0.35, 2.828, 10.748], [-4.584, 2.848, 10.748], [-2.474, 3.514, 10.714], [-6.702, 3.529, 10.752], [-0.371, 0.478, 10.731], [-4.61, 0.47, 10.731], [-1.389, 5.154, 11.816], [-5.636, 5.237, 11.942], [-3.503, 6.791, 11.799], [-7.768, 6.833, 11.892], [-1.401, 7.446, 11.84], [-5.633, 7.477, 11.959], [-3.466, 4.531, 11.85], [-7.763, 4.511, 11.891], [-0.419, 1.233, 12.752], [-4.514, 1.209, 12.726], [-2.462, 2.759, 12.719], [-6.548, 2.836, 12.773], [-0.3, 3.418, 12.883], [-4.483, 3.602, 12.892], [-2.476, 0.424, 12.785], [-6.708, 0.563, 12.962], [-9.832, 6.88, 14.079], [-9.775, 10.871, 14.756], [-12.668, 6.888, 14.345], [-12.682, 10.793, 14.766], [-15.321, 6.785, 14.405], [-15.662, 10.785, 14.832], [-8.248, 8.702, 14.788], [-8.308, 5.001, 14.183], [-11.151, 8.948, 14.72], [-11.371, 4.952, 14.123], [-14.049, 8.871, 14.774], [-14.03, 4.739, 14.574], [-9.8, 8.775, 16.611], [-9.822, 4.921, 16.415], [-12.613, 8.784, 16.642], [-12.624, 4.875, 16.526], [-15.422, 8.762, 16.667], [-15.462, 4.862, 16.557], [-8.418, 6.733, 16.51], [-8.426, 10.836, 16.653], [-11.206, 6.789, 16.454], [-11.222, 10.886, 16.636], [-14.022, 6.785, 16.562], [-14.054, 10.839, 16.682], [-9.809, 6.819, 18.592], [-9.809, 10.816, 18.592], [-12.628, 6.819, 18.592], [-12.628, 10.816, 18.592], [-15.447, 6.819, 18.592], [-15.447, 10.816, 18.592], [-8.4, 8.818, 18.592], [-8.4, 4.821, 18.592], [-11.219, 8.818, 18.592], [-11.219, 4.821, 18.592], [-14.038, 8.818, 18.592], [-14.038, 4.821, 18.592], [-9.809, 8.818, 20.674], [-9.809, 4.821, 20.674], [-12.628, 8.818, 20.674], [-12.628, 4.821, 20.674], [-15.447, 8.818, 20.674], [-15.447, 4.821, 20.674], [-8.4, 6.819, 20.674], [-8.4, 10.816, 20.674], [-11.219, 6.819, 20.674], [-11.219, 10.816, 20.674], [-14.038, 6.819, 20.674], [-14.038, 10.816, 20.674]]}, "structure_relaxed_by_DFT": {"cell_angstrom": [[0.0, 7.993, 0.0], [-8.457, 0.0, 0.0], [0.0, 0.0, 26.174]], "elements": ["V", "V", "V", "V", "B", "B", "B", "B", "V", "V", "V", "V", "B", "B", "B", "B", "V", "V", "V", "V", "B", "B", "B", "B", "V", "V", "V", "V", "B", "B", "B", "B", "V", "V", "B", "B", "V", "V", "B", "B", "V", "V", "V", "V", "B", "B", "B", "B", "V", "V", "V", "V", "B", "B", "B", "B", "V", "V", "V", "V", "B", "B", "B", "B", "Cr", "Cr", "Cr", "Cr", "Cr", "Cr", "Cr", "Cr", "Cr", "Cr", "Cr", "Cr", "Cr", "Cr", "Cr", "Cr", "Cr", "Cr", "Cr", "Cr", "Cr", "Cr", "Cr", "Cr", "Cr", "Cr", "Cr", "Cr", "Cr", "Cr", "Cr", "Cr", "Cr", "Cr", "Cr", "Cr", "Cr", "Cr", "Cr", "Cr", "Cr", "Cr", "Cr", "Cr", "Cr", "Cr", "Cr", "Cr"], "positions_angstrom": [[-3.676, 5.207, 5.536], [-7.904, 5.207, 5.536], [-1.561, 6.782, 5.536], [-5.79, 6.782, 5.536], [-3.634, 7.44, 5.5], [-7.862, 7.44, 5.5], [-1.52, 4.549, 5.5], [-5.748, 4.549, 5.5], [-2.591, 1.156, 6.544], [-6.819, 1.156, 6.544], [-0.477, 2.84, 6.545], [-4.705, 2.84, 6.545], [-2.584, 3.463, 6.384], [-6.813, 3.463, 6.384], [-0.47, 0.533, 6.384], [-4.698, 0.533, 6.384], [-1.497, 5.187, 7.592], [-5.725, 5.187, 7.592], [-3.611, 6.803, 7.592], [-7.839, 6.803, 7.592], [-1.49, 7.508, 7.57], [-5.718, 7.508, 7.57], [-3.604, 4.482, 7.57], [-7.833, 4.482, 7.57], [-0.416, 1.181, 8.627], [-4.645, 1.181, 8.627], [-2.53, 2.816, 8.627], [-6.759, 2.816, 8.627], [-0.416, 3.495, 8.627], [-4.645, 3.495, 8.627], [-2.53, 0.502, 8.627], [-6.759, 0.502, 8.627], [-3.563, 5.178, 9.701], [-7.793, 5.175, 9.718], [-3.564, 7.482, 9.689], [-7.784, 7.481, 9.711], [-1.447, 6.806, 9.697], [-5.684, 6.813, 9.705], [-1.441, 4.503, 9.701], [-5.676, 4.507, 9.719], [-2.478, 1.162, 10.713], [-6.698, 1.16, 10.764], [-0.357, 2.816, 10.735], [-4.589, 2.834, 10.74], [-2.481, 3.512, 10.712], [-6.706, 3.52, 10.755], [-0.364, 0.478, 10.735], [-4.597, 0.473, 10.714], [-1.391, 5.156, 11.824], [-5.632, 5.212, 11.856], [-3.508, 6.795, 11.775], [-7.748, 6.816, 11.849], [-1.391, 7.453, 11.852], [-5.609, 7.462, 11.929], [-3.478, 4.524, 11.876], [-7.748, 4.505, 11.917], [-0.361, 1.214, 12.767], [-4.507, 1.2, 12.73], [-2.468, 2.738, 12.709], [-6.596, 2.805, 12.789], [-0.341, 3.415, 12.841], [-4.523, 3.565, 12.876], [-2.452, 0.457, 12.779], [-6.654, 0.532, 12.927], [-9.84, 6.939, 14.143], [-9.755, 10.887, 14.814], [-12.682, 6.948, 14.521], [-12.662, 10.835, 14.842], [-15.423, 6.902, 14.527], [-15.546, 10.858, 15.01], [-8.37, 8.853, 14.987], [-8.368, 4.943, 14.361], [-11.208, 8.963, 14.796], [-11.298, 4.901, 14.332], [-14.114, 8.933, 14.864], [-14.053, 4.809, 14.625], [-9.825, 8.87, 16.865], [-9.825, 4.932, 16.703], [-12.634, 8.866, 16.858], [-12.635, 4.911, 16.763], [-15.448, 8.851, 16.923], [-15.465, 4.924, 16.794], [-8.415, 6.836, 16.766], [-8.428, 10.908, 16.912], [-11.226, 6.871, 16.713], [-11.23, 10.914, 16.845], [-14.044, 6.864, 16.782], [-14.048, 10.899, 16.9], [-9.82, 6.886, 18.939], [-9.82, 10.883, 18.939], [-12.639, 6.886, 18.939], [-12.639, 10.883, 18.939], [-15.458, 6.886, 18.939], [-15.458, 10.883, 18.939], [-8.41, 8.884, 18.94], [-8.41, 4.888, 18.94], [-11.229, 8.884, 18.94], [-11.229, 4.888, 18.94], [-14.048, 8.884, 18.94], [-14.048, 4.888, 18.94], [-9.82, 8.884, 21.022], [-9.82, 4.888, 21.022], [-12.639, 8.884, 21.022], [-12.639, 4.888, 21.022], [-15.458, 8.884, 21.022], [-15.458, 4.888, 21.022], [-8.41, 6.886, 21.022], [-8.41, 10.883, 21.022], [-11.229, 6.886, 21.022], [-11.229, 10.883, 21.022], [-14.048, 6.886, 21.022], [-14.048, 10.883, 21.022]]}, "notes_on_the_results": {"warnings": ["To fit the cell, the film's area is reduced by over 5%. The metal's surface energy is that strained film's. The comparison with measurements used unstrained ones, so it doesn't test this one.", "The work to part, the contact angle and any cap on the work of adhesion are the strained film's too. A thick film or a drop would shed the strain, and its values would need a less strained cell."]}, "run_times": ["search of a film's placings with PET-MAD (112 atoms): 73 s on 16 vCPUs (AMD EPYC).", "r²SCAN+rVV10 relaxation of a slab in our DFT code (112 atoms): 639 s on 60 vCPUs (AMD EPYC).", "r²SCAN+rVV10 relaxation of a slab in our DFT code, 5 runs (48 to 64 atoms): 67 to 404 s each on 16 vCPUs (AMD EPYC, Intel Xeon).", "r²SCAN+rVV10 relaxation of a metal's crystal and slab in our DFT code, 2 runs (16 atoms): 45 to 54 s each on 16 vCPUs (AMD EPYC, Intel Xeon)."]}